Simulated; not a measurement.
{"formula": "CeZnTl", "space_group": "P6_3/mmc", "property": "plasma frequency and Fermi velocity", "method": {"name": "r²SCAN", "program": "The DFT code and BoltzTraP2 26.3.1", "known_error": "In our tests on 28 metals, its plasma frequencies missed the measured ones by 13% in the median and were mostly too high, most of all in the magnets Fe and FeSn, at 1.7 and 2.6 times the measured."}, "notes": ["BoltzTraP2 interpolated the bands from 2070 irreducible k-points. The sums over the Fermi surface are at 300 K, without spin–orbit coupling, averaged over magnetic domains. The plasma frequency is Drude's, unscreened. All electrons are taken to have one mean free path λ, which isn't calculated. Correlations that make electrons heavier are left out.", "These are the figures of the magnetic order that is given, and can change much with that order.", "Where Ce's 4f states lie at the Fermi level, their correlation can make the real velocity and plasma frequency far lower.", "The remaining notes are on the crystal's structure and ground state.", "A real form can lie above another if it is made at high pressure or temperature. DFT can also misrank two forms, as r²SCAN puts rutile above anatase, and hcp Co above bcc.", "r²SCAN leaves the 4f electron of trivalent Ce at the Fermi level, which can make an insulator a metal. A partly filled 4f shell has several states in r²SCAN, and a calculation can end in one that is up to 0.1 eV per atom above the lowest.", "r²SCAN can give a metal moments that are too large, or that the real one lacks, and can choose the wrong order."], "caution": "The crystal's structure or ground state is in some doubt; see the notes after the results.", "structure": {"cell": {"a": 4.762, "c": 7.686}, "sites": [["Ce", "2a", 0, 0, 0], ["Zn", "2c", "1/3", "2/3", 0.25], ["Tl", "2d", "1/3", "2/3", 0.75]], "relaxed_in": "r²SCAN", "starting_structure": "a calculated one from the Materials Project"}, "values": {"plasma_frequency_eV": 1.73, "rms_fermi_velocity_1e5_m_per_s": 2.96, "resistivity_times_mean_free_path_1e-16_ohm_m2": 54.6, "lowest_plasma_frequency_eV": 1.57, "highest_plasma_frequency_eV": 1.8, "resistivity_times_mean_free_path_along_best_axis_1e-16_ohm_m2": 52.8, "resistivity_times_mean_free_path_along_worst_axis_1e-16_ohm_m2": 58.6}, "ground_state": {"method": "r²SCAN", "program": "dft", "energy_above_hull_meV_per_atom": 40, "magnetic_order": "antiferromagnetic", "kind_of_order_is_decided_in_this_method": false}, "notes_on_the_results": {"notes": ["The plasma frequency is 1.80 eV in the ab plane and 1.57 along c, with a root mean square of 1.73. On their own k-mesh, these sums have 0.33 states per eV and atom at the Fermi level.", "The resistivity times λ is 52.8 × 10⁻¹⁶ Ω m² in the ab plane and 58.6 along c, with a harmonic mean of 54.6.", "The remaining notes are on the crystal's structure and ground state.", "The crystal lies 40 meV per atom above another structure of this formula, one from OQMD in space group P6_3mc.", "The magnetic order is undecided, since the lowest states are too close to rank with confidence."]}, "run_times": {"this_property": ["r²SCAN single point with band energies, 11 runs (12 atoms, 378 k-points, spin-polarised): from 2.0 min (bands at 52 k-points) to 4.8 min (bands at 780 k-points) on 16 vCPUs, summing to 32 min.", "BoltzTraP2, band interpolation and Boltzmann transport, 5 runs (12 atoms, 20 bands): from 4 s (52 irreducible k-points) to 36 s (2,070 irreducible k-points) on 4 vCPUs (AMD EPYC), summing to 60 s.", "Together these used 8.7 vCPU-hours."]}}